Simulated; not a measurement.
{"formula": "FeIr2", "space_group": "P-3m1", "property": "magnetic moments under pressure", "method": {"name": "r²SCAN, from cells of slightly less and more volume with the shape and atoms relaxed, at 0 K", "program": "dft", "known_error": "In our tests of r²SCAN on three strongly magnetic metals, the net moment's fall with pressure was within 12% of the measured one in two of them, but three times too small in YFe₂, and in 29 crystals whose d ln m/d ln V was 1 or more, another meta-GGA found no magnetic order in half, and typically differed by a factor of two in the rest."}, "notes": ["The values leave out spin–orbit coupling.", "The remaining notes are on the crystal's structure and ground state.", "r²SCAN puts the magnetic metals Cr, Fe and Co too low in energy beside many of their compounds, so one that has been made can seem unstable, most of all where that element is among its competing phases.", "r²SCAN can give a metal moments that are too large, or that the real one lacks, and can choose the wrong order."], "caution": "The crystal's structure or ground state is in some doubt; see the notes after the results.", "structure": {"cell": {"a": 2.701, "c": 6.473}, "sites": [["Fe", "1a", 0, 0, 0], ["Ir", "2d", "1/3", "2/3", 0.322]], "relaxed_in": "r²SCAN", "starting_structure": "a calculated one from the Alexandria database"}, "values": {"log_moment_slope_with_log_volume": 1.16, "hydrostatic_bulk_modulus_GPa": 284}, "ground_state": {"method": "r²SCAN", "program": "dft", "energy_above_hull_meV_per_atom": 95, "magnetic_order": "antiferromagnetic", "kind_of_order_is_decided_in_this_method": false}, "notes_on_the_results": {"notes": ["With 2% less and more volume (steps of 0.02 in ln V), and the shape and atoms relaxed, in the same magnetic order, the pressure changes by +5.96 and −5.41 GPa, which is a bulk modulus of 284 GPa. Each 1% of volume changes a by 0.34% and c by 0.32%.", "The integral of the spin density's size, which is 1.25 μB per atom, changes by −2.33% when squeezed and by +2.29% when stretched, so d ln m/d ln V is 1.16.", "The remaining notes are on the crystal's structure and ground state.", "Another structure of this formula, one from Alexandria in space group C2/m, lies 45 meV per atom below the crystal.", "The magnetic order is undecided, since the lowest states are too close to rank with confidence."]}, "run_times": {"this_property": ["r²SCAN relaxation in a fixed cell, 5 runs (6 atoms, 1,296 k-points, spin-polarised): from 7 s (1 step) to 25 s (3 steps) on 16 vCPUs, summing to 74 s."]}}